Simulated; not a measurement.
{"material": "amorphous Si₇₉Zr₂₁ oxynitride with 56% N", "family": "silicate glasses and oxynitrides", "design": {"base": "Si", "second": "Zr", "second_percent": 21, "third": null, "third_percent": 0, "fourth": null, "fourth_percent": 0, "nitrogen": 56}, "nominal_atomic_percent": {"N": 34.15, "O": 26.83, "Si": 30.83, "Zr": 8.2}, "method": "One cell of this glass, which learned potentials quenched from the melt and DFT then relaxed. One cell's values scatter about the glass's. Springs kept the hot anions from pairing. So fast a quench leaves more disorder than a real glass has, and the composition may really crystallise or unmix. VASP then calculated the cells in r²SCAN+rVV10 at one k-point, without spin. A cell counts as relaxed if no force is over 0.15 eV/Å. A learned potential proposes how the ions follow a strain or a field, and directions in which it slides are pinned. That can leave one cell's modulus a fifth too high. The moduli are Voigt's averages, an upper bound. Neighbours are counted within 1.32 times the cation's usual distance to its three nearest anions, and their means are over the cations. The mean bond length averages each kind of bond's median. The formation energy is from the elements' crystals and molecules, whose runs had their own cutoff and k-meshes, with no correction. The electrons' responses are plain r²SCAN's. The spectrum is of independent electrons on a finer mesh, with the empty bands raised by HSE06's shift. Tauc's line is fitted where α is 30,000 to 200,000 per cm, and no gap is given where it ends well below the cells' lowest transitions. The index is at 633 nm, from ε∞ in a finite field, with that spectrum's dispersion.", "check_against_measurements": {"summary": "Against measurements on dense films and bulk glasses of oxides and oxynitrides, this method's mean error, and its root-mean-square error in a change, were: density 1% low and 5% (45 cases); Young's modulus 18% low and 21% (29 cases); index 1% high and 3% (34 cases); dielectric constant κ 3% low and 37% (76 cases); Tauc gap 13% low and 23% (31 cases, and 1 with no value). Over amorphous materials of all sorts, they were 1% high and 2% for 50 bond lengths, and 1% high and 13% for 53 coordination numbers. No formation energy or thermal conductivity was compared.", "properties": {"density": {"bar": "met", "least_change_taken_as_resolved": "12%"}, "Young's modulus": {"bar": "missed, with an error in a change of 21% (23% among films), against a bar of 11% and 64% for predicting no change", "least_change_taken_as_resolved": "26%"}, "refractive index": {"bar": "missed, with an error in a change of 4.1% among films, against a bar of 3.5% and 19% for predicting no change", "least_change_taken_as_resolved": "7%"}, "dielectric constant κ": {"bar": "missed, with an error in a change of 37% (45% among films), against a bar of 15% and 90% for predicting no change", "least_change_taken_as_resolved": "45%"}, "Tauc gap": {"bar": "missed, with an error in a change of 23%, against a bar of 9% and 39% for predicting no change", "least_change_taken_as_resolved": "26%"}, "mean bond length": {"bar": "missed, with an error in a change of 2.7% among films, against a bar of 2% and 22% for predicting no change", "least_change_taken_as_resolved": "4%"}, "mean coordination number": {"bar": "missed, with an error in a change of 13% (15% among films), against a bar of 10% and 69% for predicting no change", "least_change_taken_as_resolved": "17%"}}}, "atoms_in_the_cell": {"N": 34, "O": 27, "Si": 31, "Zr": 8}, "density_g_per_cm3": 3.461, "youngs_modulus_gpa": 151.964, "mean_coordination": 4.41, "mean_bond_length_angstrom": 1.838, "formation_energy_ev_per_atom": -1.963, "static_dielectric_constant": 10.334, "refractive_index": 1.998, "tauc_gap_ev": 3.421, "bulk_modulus_gpa": 106.467, "shear_modulus_gpa": 60.202, "electronic_dielectric_constant": 3.847, "hse06_gap_between_levels_at_gamma_ev": 3.935, "failures": [], "structure_from_the_learned_potential": {"cubic_cell_side_angstrom": 10.658, "positions_angstrom": {"N": [[10.508, 2.126, 7.688], [1.682, 3.406, 4.554], [6.357, 2.469, 2.531], [1.251, 0.935, 5.534], [6.51, 4.814, 6.489], [9.292, 8.212, 0.687], [8.465, 6.566, 2.614], [9.309, 10.157, 9.25], [6.948, 2.279, 6.325], [4.052, 10.055, 9.173], [0.048, 10.052, 7.172], [2.647, 1.073, 0.28], [4.743, 2.175, 8.725], [3.763, 7.215, 5.08], [2.929, 4.896, 10.625], [7.157, 3.115, 10.284], [4.581, 1.036, 6.032], [2.343, 0.807, 8.105], [4.695, 4.658, 4.076], [4.396, 6.793, 10.085], [1.648, 0.978, 3.024], [10.339, 5.014, 3.374], [3.814, 2.317, 2.598], [2.086, 5.904, 3.219], [7.5, 4.284, 4.059], [1.402, 3.481, 1.741], [6.431, 6.789, 4.738], [8.646, 3.98, 8.196], [6.851, 0.875, 8.391], [5.417, 4.47, 1.316], [3.861, 10.351, 3.723], [4.413, 6.797, 2.245], [1.387, 9.379, 9.559], [1.506, 8.863, 4.306]], "O": [[5.493, 7.213, 7.323], [10.343, 7.591, 8.263], [5.619, 1.044, 0.278], [7.116, 9.194, 9.977], [6.313, 0.395, 4.007], [6.601, 7.2, 0.832], [4.099, 5.106, 7.964], [6.492, 5.437, 9.023], [2.028, 6.553, 8.566], [8.475, 5.673, 10.481], [0.559, 5.932, 0.828], [8.991, 0.581, 5.446], [5.041, 9.25, 1.193], [5.616, 9.199, 5.735], [0.135, 0.386, 0.858], [8.307, 0.093, 1.165], [0.285, 4.98, 7.433], [2.735, 8.885, 6.953], [6.699, 8.594, 3.016], [9.102, 3.309, 5.629], [9.981, 9.877, 3.107], [0.425, 3.893, 9.782], [1.095, 7.061, 6.117], [8.822, 8.14, 4.831], [2.001, 9.344, 1.659], [9.373, 1.721, 3.027], [8.38, 4.025, 1.68]], "Si": [[10.378, 3.714, 8.306], [5.643, 7.94, 1.954], [6.259, 5.091, 4.807], [0.729, 6.519, 7.613], [7.682, 7.565, 3.849], [0.956, 0.923, 7.208], [4.323, 5.73, 0.793], [5.65, 1.561, 7.274], [8.542, 9.57, 10.642], [5.626, 5.593, 7.697], [3.694, 6.149, 3.68], [10.546, 9.19, 8.67], [5.057, 10.493, 4.955], [9.662, 0.389, 2.051], [1.53, 10.318, 0.376], [1.281, 4.412, 3.267], [5.311, 7.628, 5.728], [8.243, 6.937, 0.86], [1.299, 4.527, 0.372], [4.96, 3.573, 2.718], [7.854, 3.702, 6.67], [3.525, 1.095, 9.34], [2.611, 9.755, 8.334], [7.752, 4.566, 9.525], [2.224, 10.002, 3.196], [2.3, 2.001, 1.776], [3.299, 5.822, 9.214], [6.896, 3.514, 1.255], [6.202, 1.816, 9.654], [8.695, 4.884, 3.027], [2.306, 8.027, 5.587]], "Zr": [[5.314, 8.632, 9.813], [10.223, 9.571, 5.094], [7.589, 2.039, 4.316], [2.971, 1.786, 4.695], [5.227, 0.62, 2.156], [8.794, 0.79, 7.608], [10.647, 2.27, 4.693], [0.256, 6.914, 2.471]]}}, "structure_relaxed_by_dft": {"cubic_cell_side_angstrom": 10.637, "positions_angstrom": {"N": [[10.486, 2.118, 7.686], [1.689, 3.415, 4.54], [6.345, 2.467, 2.532], [1.288, 0.945, 5.54], [6.459, 4.777, 6.481], [9.296, 8.182, 0.701], [8.426, 6.561, 2.604], [9.288, 10.137, 9.231], [6.966, 2.257, 6.304], [4.06, 10.035, 9.166], [0.071, 10.035, 7.164], [2.644, 1.065, 0.298], [4.745, 2.183, 8.703], [3.756, 7.199, 5.079], [2.91, 4.899, 10.613], [7.18, 3.094, 10.263], [4.573, 1.048, 6.027], [2.35, 0.797, 8.114], [4.677, 4.654, 4.054], [4.378, 6.786, 10.05], [1.628, 0.985, 3.035], [10.318, 5.054, 3.373], [3.802, 2.313, 2.584], [2.079, 5.926, 3.192], [7.494, 4.282, 4.075], [1.379, 3.483, 1.747], [6.416, 6.775, 4.745], [8.628, 3.989, 8.152], [6.84, 0.866, 8.375], [5.405, 4.455, 1.293], [3.856, 10.32, 3.722], [4.417, 6.785, 2.234], [1.384, 9.346, 9.548], [1.51, 8.849, 4.313]], "O": [[5.476, 7.19, 7.329], [10.284, 7.575, 8.235], [5.589, 1.068, 0.28], [7.124, 9.153, 9.961], [6.3, 0.397, 4.011], [6.58, 7.185, 0.81], [4.052, 5.094, 7.944], [6.456, 5.393, 9.022], [1.994, 6.554, 8.556], [8.462, 5.664, 10.449], [0.541, 5.929, 0.819], [8.989, 0.558, 5.433], [5.033, 9.249, 1.155], [5.609, 9.189, 5.749], [0.129, 0.379, 0.859], [8.28, 0.068, 1.182], [0.285, 4.964, 7.402], [2.757, 8.854, 6.951], [6.677, 8.587, 3.003], [9.115, 3.282, 5.593], [9.966, 9.836, 3.113], [0.418, 3.885, 9.758], [1.074, 7.067, 6.107], [8.793, 8.115, 4.83], [1.979, 9.323, 1.678], [9.344, 1.711, 3.003], [8.368, 4.023, 1.688]], "Si": [[10.354, 3.702, 8.281], [5.621, 7.943, 1.928], [6.229, 5.076, 4.796], [0.702, 6.507, 7.595], [7.65, 7.55, 3.842], [0.971, 0.927, 7.21], [4.319, 5.725, 0.783], [5.653, 1.568, 7.255], [8.542, 9.538, 10.629], [5.591, 5.557, 7.696], [3.681, 6.146, 3.665], [10.526, 9.167, 8.657], [5.042, 10.473, 4.951], [9.642, 0.367, 2.053], [1.53, 10.29, 0.378], [1.271, 4.442, 3.266], [5.299, 7.615, 5.732], [8.22, 6.919, 0.851], [1.282, 4.519, 0.374], [4.945, 3.566, 2.702], [7.847, 3.699, 6.616], [3.537, 1.098, 9.335], [2.616, 9.724, 8.334], [7.744, 4.549, 9.499], [2.213, 9.987, 3.214], [2.284, 2.007, 1.783], [3.265, 5.821, 9.199], [6.887, 3.504, 1.249], [6.199, 1.816, 9.632], [8.683, 4.886, 3.036], [2.308, 8.011, 5.584]], "Zr": [[5.328, 8.593, 9.726], [10.206, 9.514, 5.108], [7.597, 2.012, 4.286], [2.984, 1.814, 4.697], [5.214, 0.608, 2.143], [8.78, 0.78, 7.581], [0.029, 2.238, 4.655], [0.222, 6.961, 2.423]]}}, "run_times": ["melt and quench on the learned potential PET-MAD-S 1.6 (with VASP's single points, to correct its pressure), 6 runs (100 to 105 atoms): 4,110 to 6,162 s each on 4 vCPUs (AMD EPYC, Intel Xeon).", "r²SCAN+rVV10 relaxation in VASP, 6 runs (100 to 105 atoms): 345 to 491 s each on 16 vCPUs (AMD EPYC).", "r²SCAN response to a field in VASP, 4 runs (100 to 105 atoms): 1,441 to 1,636 s each on 16 vCPUs (AMD EPYC).", "r²SCAN+rVV10 force constants in VASP, 4 runs (100 to 105 atoms): 414 to 566 s each on 16 vCPUs (AMD EPYC, Intel Xeon).", "r²SCAN+rVV10 elastic constants in VASP, 6 runs (100 to 105 atoms): 651 to 5,944 s each on 16 vCPUs (AMD EPYC, Intel Xeon).", "HSE06 levels in VASP, 4 runs (100 to 105 atoms): 132 to 183 s each on 16 vCPUs (AMD EPYC, Intel Xeon).", "r²SCAN optical spectrum in VASP, 4 runs (100 to 105 atoms): 463 to 571 s each on 16 vCPUs (AMD EPYC, Intel Xeon)."]}